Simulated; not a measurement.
{"stack_from_the_bottom_up": "TiC(001) | W(110)", "subject": "The electrical resistance and the adhesion of a clean, sharp join of two conductors, as at the floor of a via in a chip's wiring.", "series": ["Sharp joins with TiC(001) (what changes is the other conductor, and with it the match of the lattices)", "Sharp joins with W(110) (what changes is the other conductor, and with it the match of the lattices)"], "method": {"structure": "Plane-wave PAW r²SCAN in our DFT code, at 0 K, with a smooth cutoff centred on 450 eV and no spin–orbit coupling. The slab has 84 atoms and 48 Å², with vacuum beyond it and a dipole correction. Its crystals share one plane lattice, at which each bulk was relaxed along the normal. Each lead's outer planes keep that bulk's spacing, and the upper ones move as one block. The rest was relaxed with 16 k-points in the plane and 0.2 eV of Gaussian smearing, without spin.", "search": "The learned potentials PET-MAD-XS and PET-MAD proposed forms, in 450 relaxations and short anneals. Those varied each crystal's translation and twin, and the number of each lead's atoms at its face (by whole formula units), which come from or go to its bulk. 2 of 2 independent searches ended within 0.01 J/m² of PET-MAD's lowest. r²SCAN relaxed 3 forms, and the lowest that kept both leads' crystals whole is given. The faces, their terminations and orientation, and the repeat were chosen, and not searched. The interfaces were kept sharp, so mixing and reaction weren't tried.", "resistance": "Landauer transmission at zero bias between two semi-infinite perfect crystals, from plane-wave PAW DFT in our DFT code, in r²SCAN, PBEsol, LAK (the meta-GGA of Lebeda, Aschebrock and Kümmel) and PBEsol+SOC (with spin–orbit coupling), all on one structure. The junction's potential comes from a slab of 169 atoms, with about 15 Å or more of each crystal, k-points that span 57 Å or more, Fermi–Dirac occupations at 300 K and no search for lower electronic states. Each crystal's potential comes from a bulk run of its own. The plane waves fade out smoothly around 390 eV in r²SCAN, 390 eV in PBEsol, 570 eV in LAK and 390 eV in PBEsol+SOC. The conductance per area, G, is averaged over the electrons' energies at 300 K, with the atoms at rest, and is summed over 1,477 inequivalent k-points in r²SCAN, which the program refined. With G₁ and G₂ the perfect crystals' ballistic conductances, the specific resistance is 1/G − (1/G₁ + 1/G₂)/2, a formula that takes the arriving electrons' directions to be randomised. 1 fΩ m² is 10⁻¹⁵ Ω m².", "adhesion": "The work of adhesion parts two materials. A bare lead is left with a perfect, pure face, for which any atoms come from or go to its bulk. Each half keeps the stack's plane lattice, and was shaken and relaxed by r²SCAN, with no search for reconstructions. The energies are single points with 36 k-points and 0.15 eV of smearing, extrapolated to none, each with a search for lower electronic states, which tries other magnetic orders in r²SCAN only. PBEsol and RPBE use r²SCAN's structures, scaled evenly to their own mean volume of the two leads."}, "checks_and_errors": {"resistance": "This method missed its lab check. On sharp joins of 27 pairs of elemental metals, the main method differed from the resistances measured in cold, mostly sputtered multilayers by a factor of 1.8 on average, with 16 too high, and several off by over threefold. A magnet counted by a quarter of the sum of its two spins' resistances. Without the 4 pairs that mix most in those samples the mean factor was 1.6. Where two pairs' measurements differ by over 75%, it ordered them rightly 83% of the time. Through a layer of h-BN it was many orders of magnitude under the one measurement, whose transferred sheet may not have been in clean contact. We found no usable measurement for a conducting liner, a residue or a compound's join. As a second code, SIESTA with TBtrans repeated 88 of our smaller junctions in PBEsol, on the same structures and by the same formula. Of those, 53 had a liner or residue, and 81 were drawn at random. It gave no result on 2 more. It hadn't finished 2 more. Our DFT code's whole resistance differed from SIESTA's by a median 1.9%, and by at most 17%.", "adhesion": "Works of adhesion missed our lab check, on 12 similar pairs, nearly all with Cu. Clean cells at 0 K differed from the measurements, most of which were made hot, by 99% of their size on average (10 too high).", "our_tests_of_these_stacks": "In 12 stacks, longer leads with refined k-points moved the resistance by under 4%, but by 9% through graphene. In eight, denser k-points moved the work by under 1%. Relaxing 4 Å more of each lead moved the work by up to 3%, and the resistance by up to 4% in six joins and by 5, 9 and 21% through three crystalline films. In 12 joins drawn at random, a search of twice the effort from another seed found a form over 0.01 J/m² lower once, by 0.02 J/m². Another orientation can change both values far more. ", "limits": "A real join is often rough, mixed or contaminated. A small repeat has no widely spaced misfit dislocations, and fixes the crystals' orientation and strain."}, "layers_in_r²SCAN": {"lower TiC": {"crystal": "rock salt", "surface_cells": 5, "principal_strains_in_the_plane_percent": [1.8, 1.3], "strain_along_the_normal_percent": -0.7}, "upper W": {"crystal": "bcc", "surface_cells": 7, "principal_strains_in_the_plane_percent": [-1.2, -1.7], "strain_along_the_normal_percent": 1.2, "least_angle_between_its_closest_rows_of_metal_atoms_and_those_of_the_crystal_below_deg": 9}, "atoms_added_to_the_lower_and_the_upper_lead's_perfect_face": [0, -1]}, "resistance": {"by_method": {"r²SCAN": {"specific_resistance_fOhm_m2": 7.64, "conductance_per_fOhm_m2": 0.1008, "perfect_crystal's_ballistic_conductance_per_fOhm_m2": {"lower TiC": 0.297, "upper W": 0.836}, "percent_of_channels_reflected": {"lower TiC": 66.0, "upper W": 87.9}, "percent_that_must_reflect_for_want_of_a_channel_at_the_same_wavevector_of_this_cell": {"lower TiC": 0.0, "upper W": 65.0}, "program's_estimate_of_the_k_sum's_error_in_the_conductance_percent": 0.8}, "PBEsol": {"specific_resistance_fOhm_m2": 7.17, "conductance_per_fOhm_m2": 0.1061, "perfect_crystal's_ballistic_conductance_per_fOhm_m2": {"lower TiC": 0.294, "upper W": 0.915}, "percent_of_channels_reflected": {"lower TiC": 63.9, "upper W": 88.4}, "percent_that_must_reflect_for_want_of_a_channel_at_the_same_wavevector_of_this_cell": {"lower TiC": 0.0, "upper W": 68.0}, "program's_estimate_of_the_k_sum's_error_in_the_conductance_percent": 0.8}, "LAK": {"specific_resistance_fOhm_m2": 7.93, "conductance_per_fOhm_m2": 0.09738, "perfect_crystal's_ballistic_conductance_per_fOhm_m2": {"lower TiC": 0.301, "upper W": 0.734}, "percent_of_channels_reflected": {"lower TiC": 67.7, "upper W": 86.7}, "percent_that_must_reflect_for_want_of_a_channel_at_the_same_wavevector_of_this_cell": {"lower TiC": 0.0, "upper W": 59.0}, "program's_estimate_of_the_k_sum's_error_in_the_conductance_percent": 0.8}, "PBEsol+SOC": {"specific_resistance_fOhm_m2": 7.41, "conductance_per_fOhm_m2": 0.1024, "perfect_crystal's_ballistic_conductance_per_fOhm_m2": {"lower TiC": 0.291, "upper W": 0.785}, "percent_of_channels_reflected": {"lower TiC": 64.8, "upper W": 86.9}, "percent_that_must_reflect_for_want_of_a_channel_at_the_same_wavevector_of_this_cell": {"lower TiC": 0.0, "upper W": 63.0}, "program's_estimate_of_the_k_sum's_error_in_the_conductance_percent": 0.8}}, "range_across_methods_as_percent_of_their_mean": 10.0, "what_it_adds_to_a_via_of_10_by_10_nm_in_r²SCAN_ohm": 76.4, "specific_resistance_if_the_join_scattered_every_electron_at_random_from_r²SCAN's_leads_fOhm_m2": 2.28}, "adhesion": {"lower TiC | upper W": {"work_of_adhesion_J_m2": {"r²SCAN": 3.7, "PBEsol": 4.01, "RPBE": 3.18}, "work_functions_of_the_parted_faces_in_r²SCAN_eV": {"lower half": 4.61, "upper half": 4.94}}}, "with_copper_for_comparison": {"TiC(001) | Cu(111)": {"specific_resistance_fOhm_m2": {"r²SCAN": 40.1, "PBEsol": 35.8, "LAK": 41.3}, "work_of_adhesion_J_m2": {"r²SCAN": 1.99, "PBEsol": 2.18, "RPBE": 1.49}}, "Cu(111) | W(110)": {"specific_resistance_fOhm_m2": {"r²SCAN": 3.02, "PBEsol": 2.52, "LAK": 4.1, "PBEsol+SOC": 2.96}, "work_of_adhesion_J_m2": {"r²SCAN": 3.84, "PBEsol": 4.06, "RPBE": 3.1}}}, "bonds_and_charges_in_r²SCAN": {"lower TiC | upper W": {"spacing_of_the_two_first_layers_A": 2.15, "their_ranges_of_heights_A": [0.84, 0.31], "pairs_of_the_two_materials": {"C-W": {"shortest_A": 2.11, "within_2.65_A": {"per_nm2": 12.4, "mean_A": 2.15}}, "Ti-W": {"shortest_A": 2.62, "within_3.48_A": {"per_nm2": 41.4, "mean_A": 3.09}}}, "atoms_at_the_interface": {"lower TiC": {"C": {"atoms": 5, "mean_bader_charge_e": -1.81}, "Ti": {"atoms": 5, "mean_bader_charge_e": 1.68}}, "upper W": {"W": {"atoms": 6, "mean_bader_charge_e": 0.18}}}}, "the leads' deeper relaxed planes": {"lower TiC": {"C": {"atoms": 10, "mean_bader_charge_e": -1.83}, "Ti": {"atoms": 10, "mean_bader_charge_e": 1.78}}, "upper W": {"W": {"atoms": 14, "mean_bader_charge_e": 0.01}}}, "net_bader_charge_e_per_nm2": {"lower TiC": -2.3, "upper W": 2.3}}, "structure": {"about": "The relaxed slab. Its first 20 atoms and its next 14 are perfect crystal, which the lower and the upper lead continue.", "cell_A": [[4.4046, 0.0, 0.0], [-2.2023, 10.9552, 0.0], [0.0, 0.0, 34.0]], "atoms_A": [["C", 2.202, 0.0, 8.648], ["C", 0.0, 2.191, 8.648], ["C", 2.202, 4.382, 8.648], ["C", 0.0, 6.573, 8.648], ["C", 2.202, 8.764, 8.648], ["Ti", 0.0, 0.0, 8.648], ["Ti", 2.202, 2.191, 8.648], ["Ti", 0.0, 4.382, 8.648], ["Ti", 2.202, 6.573, 8.648], ["Ti", 0.0, 8.764, 8.648], ["C", 0.0, 0.0, 6.5], ["C", 2.202, 2.191, 6.5], ["C", 0.0, 4.382, 6.5], ["C", 2.202, 6.573, 6.5], ["C", 0.0, 8.764, 6.5], ["Ti", 2.202, 0.0, 6.5], ["Ti", 0.0, 2.191, 6.5], ["Ti", 2.202, 4.382, 6.5], ["Ti", 0.0, 6.573, 6.5], ["Ti", 2.202, 8.764, 6.5], ["W", 2.202, 2.191, 24.069], ["W", 0.0, 0.626, 24.069], ["W", 0.0, 10.016, 24.069], ["W", 2.202, 8.451, 24.069], ["W", 0.0, 6.886, 24.069], ["W", 2.202, 5.321, 24.069], ["W", 0.0, 3.756, 24.069], ["W", 2.202, 3.756, 26.336], ["W", 0.0, 2.191, 26.336], ["W", 2.202, 0.626, 26.336], ["W", 2.202, 10.016, 26.336], ["W", 0.0, 8.451, 26.336], ["W", 2.202, 6.886, 26.336], ["W", 0.0, 5.321, 26.336], ["C", 2.202, 10.883, 15.176], ["C", 2.202, 2.191, 15.754], ["C", 0.0, 4.455, 15.176], ["C", 2.202, 6.613, 15.042], ["C", 0.0, 8.724, 15.042], ["Ti", 0.0, 10.831, 15.019], ["Ti", 0.0, 2.191, 15.229], ["Ti", 2.202, 4.507, 15.019], ["Ti", -0.001, 6.617, 14.912], ["Ti", 2.203, 8.72, 14.912], ["C", 2.202, 0.028, 12.962], ["C", 0.0, 2.191, 13.095], ["C", 2.202, 4.354, 12.962], ["C", -0.001, 6.571, 12.885], ["C", 2.203, 8.767, 12.885], ["Ti", -0.001, 0.026, 12.96], ["Ti", 2.202, 2.191, 12.898], ["Ti", 0.001, 4.357, 12.96], ["Ti", 2.202, 6.575, 12.874], ["Ti", 0.0, 8.763, 12.874], ["C", 0.0, 0.015, 10.794], ["C", 2.202, 2.191, 10.834], ["C", 0.0, 4.367, 10.794], ["C", 2.202, 6.561, 10.766], ["C", 0.0, 8.776, 10.766], ["Ti", 2.202, 0.001, 10.789], ["Ti", 0.0, 2.191, 10.794], ["Ti", 2.203, 4.381, 10.789], ["Ti", 0.0, 6.56, 10.775], ["Ti", 2.202, 8.778, 10.775], ["W", 0.001, 8.493, 17.142], ["W", 2.201, 6.844, 17.142], ["W", 0.002, 5.086, 17.233], ["W", 2.206, 3.556, 17.457], ["W", 2.198, 0.826, 17.457], ["W", 2.2, 10.252, 17.233], ["W", -0.002, 10.012, 19.535], ["W", 2.205, 8.455, 19.47], ["W", -0.002, 6.882, 19.47], ["W", 2.204, 5.325, 19.535], ["W", 0.001, 3.753, 19.566], ["W", 2.202, 2.191, 19.661], ["W", -0.001, 0.63, 19.566], ["W", 2.201, 0.61, 21.829], ["W", 2.202, 10.005, 21.788], ["W", 0.0, 8.446, 21.765], ["W", 2.202, 6.892, 21.765], ["W", 0.0, 5.333, 21.788], ["W", 2.203, 3.772, 21.829], ["W", 0.0, 2.191, 21.823]]}, "run_times": ["r²SCAN relaxation of a bulk crystal, in our DFT code (2 atoms): 9 s on 16 vCPUs (Intel Xeon Platinum 8488C).", "r²SCAN relaxation of a bulk crystal, in our DFT code (1 atoms): 5 s on 8 vCPUs (AMD EPYC).", "r²SCAN relaxation of the bulk crystals on their common plane lattice, in our DFT code (2 atoms): 48 s on 16 vCPUs (Intel Xeon).", "search for the stack's forms with the learned potentials PET-MAD-XS and PET-MAD, 2 runs (84 atoms): 611 to 661 s each on 16 vCPUs (AMD EPYC).", "r²SCAN relaxation of the stack, in our DFT code, 3 runs (84 to 85 atoms): 551 to 677 s each on 16 vCPUs (Intel Xeon).", "r²SCAN single point of a strained bulk crystal, in our DFT code (1 atoms): 16 s on 16 vCPUs (AMD EPYC).", "r²SCAN single point, in our DFT code, 3 runs (35 to 84 atoms): 729 to 1,442 s each on 16 vCPUs (AMD EPYC, Intel Xeon).", "r²SCAN relaxation of one of the parted halves, in our DFT code, 2 runs (35 to 50 atoms): 37 to 65 s each on 16 vCPUs (AMD EPYC, Intel Xeon).", "PBEsol relaxation of a bulk crystal, in our DFT code (2 atoms): 12 s on 16 vCPUs (Intel Xeon).", "PBEsol relaxation of a bulk crystal, in our DFT code (1 atoms): 4 s on 8 vCPUs (AMD EPYC).", "PBEsol single point, in our DFT code, 3 runs (35 to 84 atoms): 191 to 549 s each on 16 vCPUs (AMD EPYC).", "RPBE relaxation of a bulk crystal, in our DFT code (2 atoms): 5 s on 16 vCPUs (AMD EPYC).", "RPBE relaxation of a bulk crystal, in our DFT code (1 atoms): 5 s on 8 vCPUs (AMD EPYC).", "RPBE single point, in our DFT code, 3 runs (35 to 84 atoms): 289 to 690 s each on 16 vCPUs (Intel Xeon).", "PBEsol single point of a strained bulk crystal, in our DFT code (1 atoms): 13 s on 16 vCPUs (AMD EPYC).", "RPBE single point of a strained bulk crystal, in our DFT code (1 atoms): 18 s on 16 vCPUs (Intel Xeon).", "r²SCAN transmission in our DFT code (169 atoms): 1,232 s on 32 vCPUs (Intel Xeon).", "r²SCAN transmission in our DFT code (169 atoms): 446 s on one H100.", "PBEsol transmission in our DFT code (169 atoms): 1,879 s on 32 vCPUs (Intel Xeon).", "PBEsol transmission in our DFT code (169 atoms): 398 s on one H100.", "LAK transmission in our DFT code (169 atoms): 1,303 s on 32 vCPUs (AMD EPYC).", "LAK transmission in our DFT code (169 atoms): 514 s on one H100.", "PBEsol+SOC transmission in our DFT code, 2 runs (169 atoms): 488 to 2,334 s each on one H100."]}